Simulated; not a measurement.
{"formula": "RbZnBP2O8", "space_group": "P-1", "property": "electric field gradients and quadrupole couplings", "method": {"name": "r²SCAN", "program": "dft", "known_error": "In our tests on 74 crystals, 83 quadrupole couplings of various elements lay typically 10% from the measured ones, and within 25% four times in five, though small ones can be far off."}, "notes": ["The gradients are for atoms at rest. Vzz is the tensor's principal value of largest size. A coupling is the size of eQVzz/h, for the isotope's tabulated quadrupole moment Q (Stone, IAEA, INDC(NDS)-0833, 2021). A site's number counts its element's sites in the structure's order.", "The remaining notes are on the crystal's structure and ground state.", "The gap in r²SCAN is typically 20 to 30% too narrow, by our tests."], "caution": "Some of these results are doubtful; see the notes after them.", "values": {"sites": {"Rb": {"Vzz_1e21_V_per_m2": 3.07, "asymmetry": 0.49, "isotope": "87Rb", "quadrupole_coupling_size_MHz": 9.92, "highest_NQR_line_MHz": 5.16}, "Zn": {"Vzz_1e21_V_per_m2": -1.29, "asymmetry": 0.68, "isotope": "67Zn", "quadrupole_coupling_size_MHz": 3.81, "highest_NQR_line_MHz": 1.06}, "B": {"Vzz_1e21_V_per_m2": 0.135, "asymmetry": 0.56, "Vzz_axis": "at 47° to its shortest bond (to O)", "isotope": "11B", "quadrupole_coupling_size_MHz": 0.132, "highest_NQR_line_MHz": 0.069}, "P1": {"Vzz_1e21_V_per_m2": 3.36, "asymmetry": 0.76}, "P2": {"Vzz_1e21_V_per_m2": -2.94, "asymmetry": 0.9}, "O1": {"Vzz_1e21_V_per_m2": 11.5, "asymmetry": 0.48, "isotope": "17O", "quadrupole_coupling_size_MHz": 7.12, "highest_NQR_line_MHz": 2.05}, "O2": {"Vzz_1e21_V_per_m2": 8.76, "asymmetry": 0.54, "isotope": "17O", "quadrupole_coupling_size_MHz": 5.42, "highest_NQR_line_MHz": 1.55}, "O3": {"Vzz_1e21_V_per_m2": 12.3, "asymmetry": 0.36, "isotope": "17O", "quadrupole_coupling_size_MHz": 7.64, "highest_NQR_line_MHz": 2.24}, "O4": {"Vzz_1e21_V_per_m2": 9.23, "asymmetry": 0.43, "isotope": "17O", "quadrupole_coupling_size_MHz": 5.71, "highest_NQR_line_MHz": 1.66}, "O5": {"Vzz_1e21_V_per_m2": 12.2, "asymmetry": 0.39, "isotope": "17O", "quadrupole_coupling_size_MHz": 7.53, "highest_NQR_line_MHz": 2.2}, "O6": {"Vzz_1e21_V_per_m2": 12.0, "asymmetry": 0.43, "isotope": "17O", "quadrupole_coupling_size_MHz": 7.42, "highest_NQR_line_MHz": 2.15}, "O7": {"Vzz_1e21_V_per_m2": 8.85, "asymmetry": 0.42, "isotope": "17O", "quadrupole_coupling_size_MHz": 5.48, "highest_NQR_line_MHz": 1.59}, "O8": {"Vzz_1e21_V_per_m2": 9.08, "asymmetry": 0.33, "isotope": "17O", "quadrupole_coupling_size_MHz": 5.62, "highest_NQR_line_MHz": 1.65}}}, "structure": {"cell": {"a": 7.46, "b": 7.632, "c": 7.855, "alpha": 118.78, "beta": 101.7, "gamma": 103.62}, "sites": [["Rb", "2i", 0.229, 0.3367, 0.0852], ["Zn", "2i", 0.3016, 0.7058, 0.7585], ["B", "2i", 0.2016, 0.9251, 0.4314], ["P", "2i", 0.0499, 0.2211, 0.4158], ["P", "2i", 0.465, 0.8877, 0.2234], ["O", "2i", 0.0519, 0.7515, 0.4225], ["O", "2i", 0.0935, 0.818, 0.7797], ["O", "2i", 0.095, 0.0127, 0.3353], ["O", "2i", 0.2379, 0.4206, 0.5201], ["O", "2i", 0.3036, 0.8139, 0.3005], ["O", "2i", 0.3356, 0.0967, 0.6467], ["O", "2i", 0.4118, 0.6993, 0.0009], ["O", "2i", 0.4808, 0.1006, 0.2484]], "relaxed_in": "r²SCAN", "starting_structure": "a measured one from the Crystallography Open Database"}, "ground_state": {"method": "r²SCAN", "program": "dft", "energy_above_hull_meV_per_atom": 0, "magnetic_order": "none"}, "notes_on_the_results": {"notes": ["By Löwdin's projections, B's p orbital along the axis of Vzz holds 0.57 electrons, and the two across it 0.58 each on average. These counts move charge from anions to cations, so they compare only between sites with like neighbours, and to about 0.03 electron. In our tests an imbalance of under 0.2 electron followed the gradient poorly.", "Where the asymmetry is near 1, Vzz's sign and axis say little."]}, "run_times": {"this_property": ["r²SCAN single point with electric field gradients (26 atoms, 5×5×5 k-mesh): 14 s on 16 vCPUs (AMD EPYC).", "r²SCAN single point (26 atoms, 5×5×5 k-mesh): 26 s on 16 vCPUs (AMD EPYC).", "Together these used 11 vCPU-minutes."]}}